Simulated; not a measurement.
{"formula": "SrCaNiGa", "space_group": "R3m", "property": "electric field gradients and quadrupole couplings", "method": {"name": "r²SCAN+rVV10", "program": "our DFT code", "known_error": "In our tests on 74 crystals, 83 quadrupole couplings of various elements lay typically 10% from the measured ones, and within 25% four times in five, though small ones can be far off."}, "notes": ["The gradients are for atoms at rest. Vzz is the tensor's principal value of largest size. A coupling is the size of eQVzz/h, for the isotope's tabulated quadrupole moment Q (Stone, IAEA, INDC(NDS)-0833, 2021).", "The gradient at Ni is less sure than the known error says. In our repeats of gradients over 0.3 × 10²¹ V/m² that passed our other checks, our DFT code's and VASP's sizes differed by over a quarter at 17 of 48 sites of Ni and 12 of 44 of Ir, against 4% of all others."], "caution": "Some of these results are doubtful; see the notes after them.", "values": {"sites": {"Sr": {"Vzz_1e21_V_per_m2": -2.46, "asymmetry": 0.0, "isotope": "87Sr", "quadrupole_coupling_size_MHz": 18.1, "highest_NQR_line_MHz": 3.02}, "Ca": {"Vzz_1e21_V_per_m2": 0.22, "asymmetry": 0.0, "isotope": "43Ca", "quadrupole_coupling_size_MHz": 0.222, "highest_NQR_line_MHz": 0.048}, "Ni": {"Vzz_1e21_V_per_m2": 2.72, "asymmetry": 0.0, "isotope": "61Ni", "quadrupole_coupling_size_MHz": 10.7, "highest_NQR_line_MHz": 5.33}, "Ga": {"Vzz_1e21_V_per_m2": 8.47, "asymmetry": 0.0, "Vzz_axis": "along c", "isotope": "69Ga", "quadrupole_coupling_size_MHz": 35.0, "highest_NQR_line_MHz": 17.5}}}, "structure": {"cell": {"a": 4.169, "c": 23.145}, "sites": [["Sr", "3a", 0, 0, 0], ["Ca", "3a", 0, 0, 0.1726], ["Ni", "3a", 0, 0, 0.4247], ["Ga", "3a", 0, 0, 0.7586]], "relaxed_in": "r²SCAN+rVV10", "starting_structure": "a calculated one from the Alexandria database"}, "ground_state": {"method": "r²SCAN+rVV10", "program": "our DFT code", "energy_above_hull_meV_per_atom": 62, "magnetic_order": "none"}, "notes_on_the_results": {"notes": ["By Löwdin's projections, Ga's p orbital along the axis of Vzz holds 0.93 electrons, and the two across it 0.87 each on average. These counts move charge from anions to cations, so they compare only between sites with like neighbours, and to about 0.03 electron. In our tests an imbalance of under 0.2 electron followed the gradient poorly.", "At Sr, Ca and Ni, a coarser mesh of k-points may change the gradient by up to a quarter, or by 0.04 × 10²¹ V/m² where it is small."]}, "run_times": {"this_property": ["Our DFT code, r²SCAN+rVV10 single point with electric field gradients, 2 runs (4 atoms): 21 s (4,000 k-points) and 31 s (10,584 k-points) on 16 vCPUs (AMD EPYC).", "Our DFT code, r²SCAN+rVV10 single point (4 atoms, 2,048 k-points, spin-polarised): 76 s on 16 vCPUs (AMD EPYC).", "Together these used 34 vCPU-minutes."]}}